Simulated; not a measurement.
{"series": "TaF5* + H* → TaF4* + HF* on Al₃Ta(110)", "what_changes": "the layer that covers the face", "about": "These values are gathered from the members' own records, and the series may have further members that aren't given here. A pair of members is compared in the methods that have both. The methods disagree on it if two put it in opposite orders, each by more than any stated margin, and it's otherwise too close to tell if one is within that margin. Signs are counted likewise. A percentage is null where the mean size is within the margin. Agreement between methods doesn't show that they're right.", "quantities": [{"quantity": "the top above the reactants, in eV", "methods_and_checks": ["Plane-wave PAW DFT. rev-vdW-DF2 made the structures and vibrations, from starts that learned potentials proposed, and r²SCAN+rVV10, optB88-vdW and RPBE are single points on those structures. optB88-vdW is close kin to rev-vdW-DF2, so their agreement shows little. RPBE has no dispersion, so it binds large fragments too weakly, to the slab and to each other. A star marks what is adsorbed. Energies are electronic, with no zero-point energy unless they say so. PET-MAD ran with D3 dispersion. A covered cell keeps its whole layer, and no barrier to getting through that is counted. Against 15 barriers of small molecules on Ru, Rh, Ir and NiAl, derived from measurements (three are those of functionals that match molecular beams, one of them RPBE), the mean absolute error was 0.41 eV (46% of the mean size) in rev-vdW-DF2, 0.50 (55%) in r²SCAN+rVV10, 0.35 (39%) in optB88-vdW and 0.16 (18%) in RPBE. On average rev-vdW-DF2 put the 7 from the gas 0.56 eV (77%) too low, the 5 splittings on the surface 0.29 eV (31%) too low and the 3 recombinations 0.28 eV (22%) too high. In rev-vdW-DF2, 29 differences between them of over 0.2 eV (0.87 on average) were 58% off, and 86% had the right sign. So rev-vdW-DF2 missed our pass mark (0.2 eV and 25%, with differences under 50% off and 85% right in sign). RPBE met it. Trends between faces are barely tested. No measured case had a halogen, a precursor or a large ligand, or was on Mo or a silicide. That check is of clean faces. Among spectators only two values were checked, water's binding among O on Ru and CO's barrier to burning among O on Rh (with 0.44 of a layer, against the measured 0.5), and the mean absolute error was 0.18 eV (20% of the mean size) in rev-vdW-DF2, 0.33 (37%) in r²SCAN+rVV10, 0.18 (21%) in optB88-vdW and 0.27 (30%) in RPBE. These are too few for a pass."], "members": [{"member": "none", "rev-vdW-DF2": 1.6, "r²SCAN+rVV10": 1.64, "optB88-vdW": 1.71, "RPBE": 1.63}, {"member": "H*, 24 in the cell, or 17.2 a nm²", "note": "On the lowest proposed path DFT couldn't converge this step's saddle, so the barrier is only an estimate, which may be too high or too low. Its own record lists doubts. ", "rev-vdW-DF2": 4.06, "r²SCAN+rVV10": 4.49, "optB88-vdW": 4.22, "RPBE": 4.36}], "agreement": {"margin": 0.05, "all methods but RPBE": {"on_each_member's_sign": {"agree": 2, "disagree": 0}, "on_each_pair's_order": {"agree": 1, "disagree": 0}}, "all methods": {"on_each_member's_sign": {"agree": 2, "disagree": 0}, "on_each_pair's_order": {"agree": 1, "disagree": 0}}, "r²SCAN+rVV10 against rev-vdW-DF2": {"on_each_member's_sign": {"agree": 2, "disagree": 0}, "on_each_pair's_order": {"agree": 1, "disagree": 0}, "mean_difference": 0.235, "mean_absolute_difference_as_percent_of_the_mean_size": 8.3, "mean_absolute_difference_in_changes_between_members_as_percent_of_their_mean_size": 15.9}, "optB88-vdW against rev-vdW-DF2": {"on_each_member's_sign": {"agree": 2, "disagree": 0}, "on_each_pair's_order": {"agree": 1, "disagree": 0}, "mean_difference": 0.135, "mean_absolute_difference_as_percent_of_the_mean_size": 4.8, "mean_absolute_difference_in_changes_between_members_as_percent_of_their_mean_size": 2.0}, "RPBE against rev-vdW-DF2": {"on_each_member's_sign": {"agree": 2, "disagree": 0}, "on_each_pair's_order": {"agree": 1, "disagree": 0}, "mean_difference": 0.165, "mean_absolute_difference_as_percent_of_the_mean_size": 5.8, "mean_absolute_difference_in_changes_between_members_as_percent_of_their_mean_size": 11.0}}}]}